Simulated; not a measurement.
{"formula": "TlPbBr3", "space_group": "R3c", "property": "effective masses", "method": {"name": "r²SCAN+rVV10 without spin–orbit coupling or phonons, as the bare bands' conductivity masses, averaged over each edge's carriers at 300 K", "program": "The DFT code and BoltzTraP2 26.3.1", "known_error": "Without spin–orbit coupling, masses in compounds of Tl, Pb, Bi, Po or At can be far off, and in our tests on two lead chalcogenides were about four times the measured ones or more."}, "notes": ["A carrier's mass is the harmonic mean over directions.", "The distance to the next band is the least at one k-point, among the states within 0.1 eV of the edge.", "Spin–orbit coupling on its heavy atoms can change the masses markedly.", "Coordinates of k are in the reciprocal axes of the conventional cell.", "The remaining notes are on the crystal's structure and ground state.", "Without spin–orbit coupling, the gap in r²SCAN+rVV10 of a halide of Tl or Pb is typically about 10% too narrow.", "With spin–orbit coupling a gap in r²SCAN+rVV10 is usually too narrow, so it needn't be nearer the real one than the gap without."], "caution": "The crystal's structure or ground state is in some doubt; see the notes after the results.", "structure": {"cell": {"a": 8.171, "c": 19.296}, "sites": [["Tl", "6a", 0, 0, 0], ["Pb", "6a", 0, 0, 0.2229], ["Br", "18b", 0.0734, 0.361, 0.2933]], "relaxed_in": "r²SCAN+rVV10", "starting_structure": "a calculated one from the Alexandria database"}, "values": {"electron_mass_mₑ": 1.0, "electron_masses_by_direction_mₑ": {"in the ab plane": 0.86, "along c": 1.6}, "electron_density_of_states_mass_mₑ": 3.9, "effective_density_of_conduction_states_at_300_K_per_cm3": 1.9e+20, "conduction_bottom_at": "near k = (0.09, 0.06, 0.1)", "distance_to_the_next_conduction_band_eV": 0.0, "hole_mass_mₑ": 0.59, "hole_masses_by_direction_mₑ": {"in the ab plane": 0.49, "along c": 0.94}, "hole_density_of_states_mass_mₑ": 0.57, "effective_density_of_valence_states_at_300_K_per_cm3": 1.1e+19, "valence_top_at": "Γ", "distance_to_the_next_valence_band_eV": 0.43}, "ground_state": {"method": "r²SCAN+rVV10", "program": "dft", "energy_above_hull_meV_per_atom": 60, "magnetic_order": "none"}, "notes_on_the_results": {"notes": ["The remaining notes are on the crystal's structure and ground state.", "Another structure of this formula, one built by analogy in space group Cmcm, lies 43 meV per atom below the crystal."]}, "run_times": {"this_property": ["r²SCAN+rVV10 single point with band energies, 2 runs (10 atoms, 3×3×3 k-mesh): 8 s (bands at 26 k-points) and 9 s (bands at 1 k-point) on 4 vCPUs.", "r²SCAN+rVV10 single point with band energies, 5 runs (10 atoms, 3×3×3 k-mesh): from 7 s (bands at 134 k-points) to 22 s (bands at 320 k-points) on 16 vCPUs, summing to 74 s.", "BoltzTraP2, band interpolation and Boltzmann transport (10 atoms, 5 bands, 554 irreducible k-points): 27 s on 4 vCPUs (AMD EPYC).", "Together these used 23 vCPU-minutes."]}}